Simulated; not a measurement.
{"formula": "Na2BiCuF8", "space_group": "P-1", "property": "effective masses", "method": {"name": "r²SCAN without spin–orbit coupling or phonons, as the bare bands' conductivity masses, averaged over each edge's carriers at 300 K", "program": "The DFT code and BoltzTraP2 26.3.1"}, "notes": ["A carrier's mass is the harmonic mean over directions.", "The distance to the next band is the least at one k-point, among the states within 0.1 eV of the edge.", "Spin–orbit coupling on its heavy atoms can change the masses markedly.", "Values are capped at 50 mₑ. A heavier mass is only rough, and the interpolation's noise can make it far too light.", "Coordinates of k are in the reciprocal axes of the conventional cell.", "The remaining notes are on the crystal's structure and ground state.", "r²SCAN puts Cu's and Ag's filled d levels too high, so such a compound's gap is typically 1 to 2 eV too narrow, and can close."], "caution": "Some of these results are doubtful; see the notes after them.", "structure": {"cell": {"a": 3.701, "b": 5.029, "c": 9.156, "alpha": 85.61, "beta": 90.56, "gamma": 86.6}, "sites": [["Na", "2i", 0.5031, 0.4715, 0.2822], ["Bi", "1a", 0, 0, 0], ["Cu", "1b", 0, 0, 0.5], ["F", "2i", 0.0157, 0.3266, 0.8222], ["F", "2i", 0.0387, 0.1758, 0.3289], ["F", "2i", 0.3571, 0.767, 0.4624], ["F", "2i", 0.4901, 0.2048, 0.092]], "relaxed_in": "r²SCAN", "starting_structure": "a calculated one from the Alexandria database"}, "values": {"electron_mass_mₑ": 9.0, "electron_masses_by_direction_mₑ": {"at 7° from [1−10]": 4.3, "at 14° from [10−1]": 12, "at 30° from [111]": "over 50"}, "electron_density_of_states_mass_mₑ": 9.9, "effective_density_of_conduction_states_at_300_K_per_cm3": 7.9e+20, "conduction_bottom_at": "zone-boundary point k = (0, 0, 0.5)", "distance_to_the_next_conduction_band_eV": 3.75, "hole_mass_mₑ": 2.9, "hole_masses_by_direction_mₑ": {"along a": 1.2, "at 2° from the normal to the ac plane": 5.3, "at 2° from c": "over 50"}, "hole_density_of_states_mass_mₑ": 4.6, "effective_density_of_valence_states_at_300_K_per_cm3": 2.4e+20, "valence_top_at": "zone-boundary point k = (0.5, 0, −0.5)", "distance_to_the_next_valence_band_eV": 1.56}, "ground_state": {"method": "r²SCAN", "program": "dft", "energy_above_hull_meV_per_atom": 86, "magnetic_order": "none"}, "notes_on_the_results": {"notes": ["Electrons, whose edge lies at the zone-boundary point k = (0, 0, 0.5): 4.28 mₑ at 7° from [1−10], 11.5 at 14° from [10−1] and 82 at 30° from [111], with a harmonic mean of 9.02. Their density-of-states mass, with all bands and valleys, is 9.94 mₑ. At the edge's own wavevector, the next band lies 3.81 eV higher. Among the states within 0.1 eV of the edge, that vertical distance falls to about 3.75 eV.", "Holes, whose edge lies at the zone-boundary point k = (0.5, 0, −0.5): 1.20 mₑ along a, 5.28 at 2° from the normal to the ac plane and 68 at 2° from c, with a harmonic mean of 2.89. Their density-of-states mass, with all bands and valleys, is 4.56 mₑ. At the edge's own wavevector, the next band lies 1.65 eV lower. Among the states within 0.1 eV of the edge, that vertical distance falls to about 1.56 eV.", "The gap of these bands, 0.30 eV, is well under HSE06's with spin–orbit coupling, 1.29, so their edges may be other states than the real ones, or have other shapes."], "on_the_method": {"known_error": "We have no test on bands as narrow as its electrons', whose masses depend strongly on the functional, and whose real carriers often hop as small polarons."}}, "run_times": {"this_property": ["r²SCAN single point with band energies, 5 runs (12 atoms, 140 k-points): from 13 s (bands at 262 k-points) to 20 s (bands at 320 k-points) on 16 vCPUs (Intel Xeon), summing to 87 s.", "BoltzTraP2, band interpolation and Boltzmann transport (12 atoms, 2 bands, 690 irreducible k-points): 9 s on 4 vCPUs (AMD EPYC).", "Together these used 24 vCPU-minutes."]}}